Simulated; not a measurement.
{"material": "amorphous SiO₂/largely crystalline HfO₂ with an oxide layer of 75% V and 25% Ca", "family": "dipole layers between amorphous silica and largely crystalline hafnia", "design": {"dopant": "Ca", "codopant": "V", "share": 75}, "added_cations_1e14_per_cm2": {"Ca": 1.81, "V": 5.44}, "method": "Learned potentials made this structure. NEP89 quenched the two films, and PET-MAD relaxed them, and then, with every mass set to 25 u, melted the middle of the stack at 5000 K, held it at 3200 K for 4.5 ps, cooled it to 1400 K in 9 ps and then to 100 K, and relaxed it. r²SCAN at 500 eV (PAW, Γ point, dipole correction) then relaxed it for up to 12 steps, towards 0.12 eV/Å. Atoms tagged 0 stayed where the potentials put them, and those tagged 2 moved as one body. The undoped stacks' and crystalline oxides' values were calculated beforehand in the DFT code, with the same PAW files. A threshold shift is the vacuum step of a blank, which is the same stack with a layer of HfO₂, less this stack's.", "check_against_measurements": "This method missed its check: for six elements, differences between mean shifts were 0.32 V off, where 0.25 was allowed and predicting no change gives 0.44. That supports a large change's direction, and not its size. The other quantities are unchecked. No measured shift was compared for Ca. No measured shift was compared for V.", "limits": "There is no silicon channel, gate metal or fixed charge, and the layer was put at the interface by hand. The potentials have no explicit long-range electrostatics. PET-MAD's energies favour large dipoles more than r²SCAN's do, so it probably exaggerates differences between layers. The slab's free faces can set its gap. The melt's height is fixed by an assumed volume for each oxide, which the added thickness mostly repeats.", "note": "This is one small glass. Its step scatters from glass to glass by 0.6 to 1.2 V, depending on the layer, so only the mean of many is a prediction. A state's shares are as the DFT code divides it among the atoms, and another division would give other shares.", "zero_of_the_shifts": "The blank only adds HfO₂ to HfO₂, which should shift nothing, yet its vacuum step lies 0.26 ± 0.05 V from that of the stack with no layer, for an unknown cause. So the zero of these shifts is unsure by about that much, and those from the blank were mostly more negative than the measured ones.", "threshold_shift_of_all_cells_V": {"mean": -0.392, "standard_error": 0.072, "cells": 125, "mean_from_the_stack_with_no_layer": -0.116}, "r2SCAN": {"vacuum_step_hafnia_less_silica_eV": -1.527, "slab_gap_eV": 1.983, "highest_filled_state_shares": {"O": 0.94, "Si": 0.04, "Hf": 0.0, "V": 0.0, "Ca": 0.02}, "lowest_empty_state_shares": {"O": 0.24, "Si": 0.0, "Hf": 0.03, "V": 0.73, "Ca": 0.0}, "threshold_shift_V": 0.76, "largest_force_left_eV_per_angstrom": 0.284, "dopants": {"Ca": {"effective_coordination_number": 5.02, "oxygen_bond_angstrom": 2.378, "share_of_its_oxygens_on_Si": 0.36, "share_of_its_oxygens_on_Hf": 0.55}, "V": {"effective_coordination_number": 3.79, "oxygen_bond_angstrom": 1.73, "share_of_its_oxygens_on_Si": 0.21, "share_of_its_oxygens_on_Hf": 0.58}}, "Si_O_Si_bridges": 43, "oxygens_on_one_Si": 10, "O_O_bonds": 0}, "structure_from_the_learned_potentials": {"cell_angstrom": [10.5, 10.5, 30.0], "elements": "O Si Si O O Si Si O O Si O O O O O O Si Si O O O O O Si O O O O O Si O O Si Si Si O O O O O Si O Si O O Si O Si O O O O O O Si Si Si O Si O Si O O O O O Si Si Si O O O O O Hf O O O O O Hf O Hf O Hf O O O O Hf O O O O O Hf O Hf Hf O Hf O O Hf Hf O O O O Hf O O Hf O O Hf Hf O Hf Hf O Hf Hf O O O Hf O O O O Hf O Hf O O Hf Hf O O O O O O O V V O O O O O V O V Ca O O O O O O V V Ca O O O O", "tags": "1000100101101101111100110000111110100111001011001001100111001011001001112222122121212212112222211222212112121122122112121111112121122112221111111111111111111111111111111", "positions_angstrom": [[1.633, 6.182, 10.457], [0.858, 0.258, 6.763], [0.683, 7.931, 6.415], [0.767, 7.976, 8.045], [8.338, 2.613, 18.611], [5.648, 7.048, 6.669], [1.409, 3.101, 6.828], [4.302, 5.26, 12.528], [6.904, 7.275, 5.617], [3.264, 4.847, 15.938], [0.178, 8.366, 12.449], [8.52, 2.298, 8.29], [4.463, 4.926, 17.009], [8.359, 7.229, 18.689], [2.857, 6.079, 8.135], [3.29, 2.792, 18.96], [3.089, 5.134, 13.555], [8.138, 3.462, 17.227], [8.337, 7.928, 11.365], [2.178, 0.128, 12.591], [10.346, 3.455, 6.57], [1.143, 9.414, 5.881], [0.76, 3.728, 10.823], [9.55, 8.977, 11.436], [4.306, 6.373, 6.014], [8.108, 4.556, 7.069], [7.948, 8.412, 7.702], [8.141, 2.042, 5.817], [9.215, 10.462, 11.956], [7.465, 2.493, 9.562], [9.657, 5.677, 11.605], [2.049, 9.319, 10.307], [5.181, 6.449, 11.77], [8.178, 8.204, 6.081], [5.823, 0.217, 10.576], [1.36, 10.481, 8.286], [1.685, 6.778, 5.887], [2.292, 1.596, 10.505], [6.356, 9.452, 9.702], [4.285, 0.03, 10.932], [8.206, 0.493, 6.371], [6.148, 6.028, 7.818], [8.081, 1.075, 12.153], [6.993, 0.261, 7.466], [1.613, 5.179, 12.859], [2.693, 0.126, 11.031], [1.627, 2.932, 8.415], [8.802, 3.104, 6.894], [10.008, 9.198, 9.908], [5.395, 8.51, 7.399], [6.852, 3.969, 9.32], [8.226, 2.243, 11.009], [4.374, 6.511, 10.311], [9.749, 0.4, 6.885], [2.838, 5.842, 6.541], [1.985, 3.076, 9.966], [8.245, 6.346, 11.001], [6.753, 5.929, 11.526], [6.639, 9.308, 8.134], [1.596, 1.596, 6.195], [0.734, 5.237, 11.46], [2.412, 4.269, 6.255], [6.631, 0.373, 11.97], [6.157, 1.527, 9.669], [9.667, 7.594, 5.892], [8.064, 9.692, 5.376], [3.063, 5.762, 9.726], [0.899, 9.18, 9.136], [7.376, 5.182, 8.386], [8.317, 6.055, 9.388], [8.231, 1.527, 13.714], [3.213, 4.146, 9.998], [4.485, 6.531, 22.813], [4.154, 8.28, 24.624], [3.006, 10.03, 24.198], [6.963, 4.781, 24.577], [7.359, 10.298, 16.028], [9.408, 8.283, 24.621], [7.006, 10.034, 22.618], [1.842, 4.423, 16.64], [0.342, 1.281, 23.091], [10.089, 8.666, 17.213], [5.599, 4.78, 23.099], [8.316, 1.287, 20.761], [3.009, 3.03, 24.195], [1.711, 4.786, 24.574], [3.393, 6.506, 18.928], [7.012, 6.525, 22.616], [5.734, 1.098, 20.883], [7.223, 9.914, 20.486], [4.482, 3.031, 22.805], [4.48, 10.033, 22.813], [9.733, 6.534, 22.808], [1.71, 1.281, 24.564], [9.407, 4.786, 24.624], [2.136, 10.045, 20.582], [0.684, 4.759, 20.969], [8.262, 6.531, 24.201], [5.597, 1.283, 23.102], [9.405, 1.276, 24.619], [8.26, 3.032, 24.206], [5.758, 7.734, 16.754], [1.757, 3.035, 22.611], [1.767, 3.139, 20.463], [4.572, 4.758, 19.155], [7.012, 3.031, 22.62], [0.717, 8.364, 21.019], [9.733, 3.035, 22.816], [3.165, 8.349, 20.557], [0.826, 2.668, 16.648], [9.726, 10.031, 22.803], [6.966, 8.28, 24.57], [9.75, 1.216, 19.364], [1.757, 10.028, 22.611], [1.761, 6.53, 22.611], [7.221, 3.116, 20.48], [7.355, 6.463, 20.47], [4.151, 1.285, 24.624], [7.693, 8.641, 17.273], [3.009, 6.53, 24.199], [0.612, 2.635, 18.706], [4.676, 8.122, 19.175], [1.959, 6.465, 20.43], [3.88, 10.456, 19.137], [5.649, 2.869, 19.18], [0.6, 6.72, 18.996], [0.348, 4.785, 23.097], [5.855, 6.433, 19.104], [1.713, 8.283, 24.568], [8.672, 10.023, 18.883], [8.443, 8.307, 20.899], [8.26, 10.03, 24.2], [6.963, 1.285, 24.579], [9.944, 8.311, 19.421], [5.802, 8.328, 20.932], [4.153, 4.776, 24.618], [0.346, 8.284, 23.093], [5.595, 8.282, 23.099], [6.324, 9.33, 18.68], [0.751, 10.041, 19.038], [5.836, 4.738, 20.954], [0.573, 1.298, 20.942], [9.673, 1.222, 16.268], [3.13, 4.692, 20.579], [6.063, 5.739, 14.884], [8.198, 1.135, 15.449], [4.326, 1.523, 19.715], [3.623, 10.485, 14.847], [0.202, 6.9, 14.882], [2.462, 8.734, 17.319], [8.931, 8.878, 14.527], [1.682, 0.787, 17.046], [2.144, 0.39, 14.318], [7.376, 2.488, 16.129], [1.162, 9.658, 17.098], [4.573, 8.168, 14.682], [8.032, 6.878, 16.18], [1.51, 1.909, 14.787], [3.127, 1.426, 21.002], [9.616, 3.872, 16.655], [3.152, 6.209, 14.898], [1.071, 9.606, 15.077], [6.495, 6.093, 16.37], [10.43, 8.373, 14.22], [10.221, 6.134, 16.94], [7.161, 4.712, 17.424], [8.32, 4.758, 20.394], [5.058, 7.763, 12.644], [3.375, 3.886, 14.592]]}, "structure_after_r2SCAN": {"cell_angstrom": [10.5, 10.5, 30.0], "elements": "O Si Si O O Si Si O O Si O O O O O O Si Si O O O O O Si O O O O O Si O O Si Si Si O O O O O Si O Si O O Si O Si O O O O O O Si Si Si O Si O Si O O O O O Si Si Si O O O O O Hf O O O O O Hf O Hf O Hf O O O O Hf O O O O O Hf O Hf Hf O Hf O O Hf Hf O O O O Hf O O Hf O O Hf Hf O Hf Hf O Hf Hf O O O Hf O O O O Hf O Hf O O Hf Hf O O O O O O O V V O O O O O V O V Ca O O O O O O V V Ca O O O O", "tags": "1000100101101101111100110000111110100111001011001001100111001011001001112222122121212212112222211222212112121122122112121111112121122112221111111111111111111111111111111", "positions_angstrom": [[1.572, 6.181, 10.434], [0.858, 0.258, 6.763], [0.683, 7.931, 6.415], [0.767, 7.976, 8.045], [8.241, 2.656, 18.347], [5.648, 7.048, 6.669], [1.409, 3.101, 6.828], [4.215, 5.278, 12.438], [6.904, 7.275, 5.617], [3.213, 4.769, 15.799], [0.156, 8.41, 12.402], [8.52, 2.298, 8.29], [4.464, 4.895, 16.811], [8.184, 7.238, 18.292], [2.857, 6.079, 8.135], [3.143, 2.794, 18.728], [3.006, 5.096, 13.45], [8.077, 3.392, 16.899], [8.303, 7.938, 11.376], [2.248, 0.067, 12.613], [10.346, 3.455, 6.57], [1.143, 9.414, 5.881], [0.681, 3.721, 10.762], [9.517, 8.985, 11.378], [4.306, 6.373, 6.014], [8.108, 4.556, 7.069], [7.948, 8.412, 7.702], [8.141, 2.042, 5.817], [9.198, 10.485, 11.823], [7.462, 2.498, 9.548], [9.588, 5.67, 11.59], [2.023, 9.328, 10.325], [5.109, 6.49, 11.743], [8.178, 8.204, 6.081], [5.826, 0.23, 10.565], [1.36, 10.481, 8.286], [1.685, 6.778, 5.887], [2.254, 1.607, 10.557], [6.376, 9.457, 9.708], [4.281, 0.04, 10.882], [8.206, 0.493, 6.371], [6.148, 6.028, 7.818], [8.09, 1.1, 12.098], [6.993, 0.261, 7.466], [1.515, 5.133, 12.809], [2.691, 0.13, 11.033], [1.627, 2.932, 8.415], [8.802, 3.104, 6.894], [9.981, 9.155, 9.854], [5.395, 8.51, 7.399], [6.852, 3.969, 9.32], [8.224, 2.289, 10.99], [4.316, 6.557, 10.282], [9.749, 0.4, 6.885], [2.838, 5.842, 6.541], [1.949, 3.073, 9.967], [8.19, 6.362, 10.995], [6.684, 5.979, 11.512], [6.639, 9.308, 8.134], [1.596, 1.596, 6.195], [0.653, 5.222, 11.408], [2.412, 4.269, 6.255], [6.627, 0.413, 11.962], [6.159, 1.532, 9.653], [9.667, 7.594, 5.892], [8.064, 9.692, 5.376], [3.017, 5.769, 9.722], [0.899, 9.18, 9.136], [7.376, 5.182, 8.386], [8.293, 6.075, 9.388], [8.349, 1.54, 13.647], [3.164, 4.158, 10.029], [4.256, 6.461, 22.519], [3.926, 8.211, 24.33], [2.778, 9.961, 23.904], [6.735, 4.711, 24.284], [7.096, 10.233, 15.746], [9.179, 8.214, 24.327], [6.778, 9.965, 22.324], [1.857, 4.27, 16.528], [0.114, 1.211, 22.798], [10.378, 8.52, 16.917], [5.371, 4.71, 22.805], [8.108, 1.194, 20.383], [2.781, 2.961, 23.902], [1.483, 4.717, 24.28], [3.166, 6.344, 18.67], [6.784, 6.455, 22.322], [5.527, 1.042, 20.622], [7.014, 9.846, 20.217], [4.254, 2.961, 22.511], [4.252, 9.964, 22.519], [9.505, 6.465, 22.514], [1.482, 1.211, 24.27], [9.178, 4.717, 24.33], [1.962, 10.004, 20.316], [0.447, 4.668, 20.672], [8.034, 6.462, 23.907], [5.369, 1.214, 22.809], [9.176, 1.207, 24.326], [8.032, 2.962, 23.912], [5.368, 7.712, 16.598], [1.528, 2.965, 22.318], [1.557, 3.069, 20.194], [4.368, 4.665, 18.983], [6.784, 2.962, 22.326], [0.498, 8.312, 20.714], [9.504, 2.965, 22.522], [2.94, 8.282, 20.207], [0.757, 2.605, 16.399], [9.498, 9.962, 22.509], [6.737, 8.211, 24.276], [9.565, 1.131, 18.975], [1.528, 9.958, 22.317], [1.533, 6.461, 22.317], [7.071, 3.066, 20.191], [7.126, 6.455, 20.183], [3.923, 1.216, 24.33], [7.26, 8.668, 17.061], [2.78, 6.46, 23.905], [0.504, 2.5, 18.422], [4.392, 8.016, 18.777], [1.716, 6.375, 20.148], [3.659, 10.494, 18.874], [5.522, 2.811, 18.896], [0.342, 6.6, 18.728], [0.119, 4.716, 22.803], [5.675, 6.36, 18.772], [1.485, 8.213, 24.274], [8.489, 9.912, 18.494], [8.255, 8.251, 20.556], [8.032, 9.961, 23.906], [6.735, 1.216, 24.285], [9.796, 8.265, 19.082], [5.605, 8.231, 20.638], [3.925, 4.707, 24.325], [0.118, 8.215, 22.799], [5.367, 8.213, 22.806], [6.01, 9.365, 18.462], [0.662, 9.996, 18.723], [5.625, 4.685, 20.676], [0.335, 1.214, 20.636], [9.516, 1.084, 16.363], [2.908, 4.626, 20.398], [5.815, 5.675, 14.68], [8.167, 0.963, 15.309], [4.144, 1.496, 19.483], [3.736, 10.812, 14.801], [-0.22, 6.903, 14.683], [2.728, 8.654, 17.31], [9.213, 9.432, 14.523], [1.655, 0.655, 16.649], [2.196, 0.421, 14.321], [7.293, 2.352, 15.907], [1.34, 9.475, 16.912], [4.177, 8.268, 14.592], [7.623, 7.083, 15.808], [1.35, 1.906, 14.534], [2.923, 1.392, 20.758], [9.561, 3.762, 16.313], [3.003, 6.144, 14.805], [1.517, 9.246, 14.9], [6.226, 6.062, 16.148], [10.471, 8.443, 14.164], [9.673, 6.102, 16.717], [7.257, 4.767, 16.997], [8.094, 4.756, 20.106], [4.941, 7.783, 12.645], [3.352, 3.831, 14.443]]}, "run_times": ["melt and quench of 2 cells with the learned potential PET-MAD, 64 runs (169 atoms): 3,159 to 12,857 s each on 4 vCPUs (AMD EPYC, Intel Xeon).", "r²SCAN relaxation, 128 runs (169 atoms): 112 to 1,063 s each on 16 vCPUs (AMD EPYC, Intel Xeon).", "HSE06 single point, 4 runs (169 atoms): 953 to 1,256 s each on 16 vCPUs (AMD EPYC, Intel Xeon)."]}